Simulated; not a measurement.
{"formula": "Bi2MnTe4", "space_group": "R-3m", "property": "the electronic and static permittivities, Born charges and optical vibrations at Γ", "method": {"name": "the dielectric response, starting from the crystal as relaxed in HSEsol", "program": "our DFT code", "as_run": ["Our DFT code calculated the response to a field and the vibrations at Γ by perturbation theory in HSEsol, for the relaxed crystal, in its magnetic order. The force constants come from a coarser k-mesh than usual, on which soft polar vibrations come out too soft."], "in_general": "Perturbation theory gives the electronic permittivity and, except in most magnets, the Born charges. Where it can't take the ground state's functional, another stands in. Harmonic vibrations give the ions' part. Against measurements, r²SCAN's electronic permittivity was typically 5% off (HSE06's 2%), at worst 31% high or 66% low, and the top frequency 3%. Across 120 crystals, r²SCAN's static permittivity was typically 4% off below 20, and 21% above. Our DFT code gives the electrons' response and force constants. A repeat uses VASP. Our own scripts take slopes where runs give only forces or Berry phases, impose symmetry and sum rules, find the modes, and apply Gonze and Lee's formulas."}, "caution": "Some of these results are doubtful; see the notes after them.", "values": {"electronic_permittivity": null, "static_permittivity": null, "refractive_index": null, "birefringence": null, "lowest_optical_vibration_at_Γ_in_cm⁻¹": null, "highest_vibration_at_Γ_without_the_longitudinal_shift_in_cm⁻¹": null, "highest_vibration_at_Γ_with_the_longitudinal_shift_in_cm⁻¹": null}, "structure": {"cell": {"a": 4.293, "c": 40.991}, "sites": [["Bi", "6c", 0, 0, 0.4223], ["Mn", "3a", 0, 0, 0], ["Te", "6c", 0, 0, 0.1306], ["Te", "6c", 0, 0, 0.2957]], "relaxed_in": "HSEsol", "starting_structure": "a measured one from the Crystallography Open Database"}, "notes_on_the_results": {"notes": ["Our DFT code calculated the response to a field and the vibrations at Γ by perturbation theory in HSEsol, for the relaxed crystal, in its magnetic order. The force constants come from a coarser k-mesh than usual, on which soft polar vibrations come out too soft.", "This tool's values are printed only as calculated, and are too unsure to count as results. The response to a field didn't converge with the k-points of our usual mesh, and a run on a finer one gave no result. It has a soft vibration that may be polar, which may need a finer k-mesh than is used for a cell of this size.", "Electronic permittivity ε∞, with the ions held: 17.68 in the plane of a and b and 14.66 along c, with a mean of 16.67. Well below the gap and above the vibrations, the mean gives a refractive index of 4.083, and the birefringence is 0.376, with the lower index for a field along c.", "Born charges in e, as means over directions: Bi +5.35 (principal values +2.82, +6.62 and +6.62), Mn +3.71 (principal values +3.28, +3.92 and +3.92), Te1 −2.85 (principal values −3.80, −3.80 and −0.95), Te2 −4.36 (principal values −4.78, −4.78 and −3.52).", "Static permittivity, with the ions free and the cell held: 71.2 in the plane of a and b and 21.9 along c, with a mean of 54.7. Of the 38.1 that the ions add to the mean, 23.0 comes from the vibration at 54 cm⁻¹ (kinetic energy 54% Te and 39% Bi) and 11.7 from that at 96 cm⁻¹ (59% Te, 28% Mn and 13% Bi). The polar vibrations' mean frequency, weighted by what each adds and taken over inverse squares, is 64 cm⁻¹.", "Optical vibrations at Γ, without the longitudinal shift, in cm⁻¹: 29 (×2), 46, 54* (×2), 71 (×2), 88*, 96* (×2), 114 (×2), 122, 133* (×2), 136*, 151, 160*. Those marked * are infrared-active. The lowest one's kinetic energy is 67% Bi and 33% Te, and the highest one's 52% Mn, 26% Te and 22% Bi. With the field that a long polar wave brings, the highest frequency in any direction is 167 cm⁻¹, and that vibration's kinetic energy is 80% Mn and 19% Te."], "on_the_method": {"caveats": ["This tool's values are printed only as calculated, and are too unsure to count as results. The response to a field didn't converge with the k-points of our usual mesh, and a run on a finer one gave no result. It has a soft vibration that may be polar, which may need a finer k-mesh than is used for a cell of this size."]}}, "run_times": {"this_calculation": ["Our DFT code, HSEsol DFPT Γ-point phonons with their ground state (14 atoms, 16 k-points, spin-polarised): 90 min on 32 vCPUs (Intel Xeon).", "Our DFT code, HSEsol single point (14 atoms, 25 k-points, spin-polarised): 1.8 min on 16 vCPUs (AMD EPYC).", "Our DFT code, HSEsol DFPT permittivity and Born charges with their ground state (14 atoms, 25 k-points, spin-polarised): 65 min on 32 vCPUs (Intel Xeon).", "Our DFT code, HSEsol DFPT permittivity and Born charges with their ground state, unfinished (14 atoms, 64 k-points, spin-polarised): 10 h on 32 vCPUs (AMD EPYC).", "Together these used 403 vCPU-hours."]}}